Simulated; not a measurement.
{"material": "amorphous SiO₂/largely crystalline HfO₂ with an oxide layer of 50% Ge and 50% Ra", "family": "dipole layers between amorphous silica and largely crystalline hafnia", "design": {"dopant": "Ra", "codopant": "Ge", "share": 50}, "added_cations_1e14_per_cm2": {"Ge": 3.63, "Ra": 3.63}, "method": "Learned potentials made this structure. NEP89 quenched the two films, and PET-MAD relaxed them, and then, with every mass set to 25 u, melted the middle of the stack at 5000 K, held it at 3200 K for 4.5 ps, cooled it to 1400 K in 9 ps and then to 100 K, and relaxed it. r²SCAN at 500 eV (PAW, Γ point, dipole correction) then relaxed it for up to 12 steps, towards 0.12 eV/Å. Atoms tagged 0 stayed where the potentials put them, and those tagged 2 moved as one body. The undoped stacks' and crystalline oxides' values were calculated beforehand in the DFT code, with the same PAW files. A threshold shift is the vacuum step of a blank, which is the same stack with a layer of HfO₂, less this stack's.", "check_against_measurements": "This method missed its check: for six elements, differences between mean shifts were 0.32 V off, where 0.25 was allowed and predicting no change gives 0.44. That supports a large change's direction, and not its size. The other quantities are unchecked. No measured shift was compared for Ge. No measured shift was compared for Ra.", "limits": "There is no silicon channel, gate metal or fixed charge, and the layer was put at the interface by hand. The potentials have no explicit long-range electrostatics. PET-MAD's energies favour large dipoles more than r²SCAN's do, so it probably exaggerates differences between layers. The slab's free faces can set its gap. The melt's height is fixed by an assumed volume for each oxide, which the added thickness mostly repeats.", "note": "This is one small glass. Its step scatters from glass to glass by 0.6 to 1.2 V, depending on the layer, so only the mean of many is a prediction. A state's shares are as the DFT code divides it among the atoms, and another division would give other shares.", "zero_of_the_shifts": "The blank only adds HfO₂ to HfO₂, which should shift nothing, yet its vacuum step lies 0.26 ± 0.05 V from that of the stack with no layer, for an unknown cause. So the zero of these shifts is unsure by about that much, and those from the blank were mostly more negative than the measured ones.", "threshold_shift_of_all_cells_V": {"mean": -0.895, "standard_error": 0.082, "cells": 118, "mean_from_the_stack_with_no_layer": -0.644}, "r2SCAN": {"vacuum_step_hafnia_less_silica_eV": 0.004, "slab_gap_eV": 3.156, "highest_filled_state_shares": {"O": 0.95, "Si": 0.0, "Hf": 0.05, "Ra": 0.0, "Ge": 0.0}, "lowest_empty_state_shares": {"O": 0.62, "Si": 0.05, "Hf": 0.08, "Ra": 0.03, "Ge": 0.22}, "threshold_shift_V": -1.528, "largest_force_left_eV_per_angstrom": 0.058, "dopants": {"Ge": {"effective_coordination_number": 3.92, "oxygen_bond_angstrom": 1.756, "share_of_its_oxygens_on_Si": 0.21, "share_of_its_oxygens_on_Hf": 0.71}, "Ra": {"effective_coordination_number": 6.67, "oxygen_bond_angstrom": 2.863, "share_of_its_oxygens_on_Si": 0.12, "share_of_its_oxygens_on_Hf": 0.96}}, "Si_O_Si_bridges": 44, "oxygens_on_one_Si": 8, "O_O_bonds": 0}, "structure_from_the_learned_potentials": {"cell_angstrom": [10.5, 10.5, 30.0], "elements": "O Si Si O O O Si O O O O Si O Si Si O Si Si O O O Si Si O O O O O O O O O Si O O O Si Si O O O Si O O O O Si O Si O Si O O O O Si O O Si Si O O Si Si O O Si O Si O O O Hf O O Hf O O Hf O O O Hf Hf Hf O O Hf O O Hf O O Hf O O O Hf O O O O O O Hf Hf O O O O O O O O O O O Hf Hf O O O O O O Hf Hf O O Hf O O Hf Hf Hf O O O O Hf O Hf Hf Hf O Ra Ra O O Ra O O O Ge O O Ge O Ge Ge O O O Ra", "tags": "11011110011110101111101110110111100101000000001100000110011111001001000012212211222112212211122211111112211121121222122111212212221122222111122111111111111111111111", "positions_angstrom": [[1.342, 2.392, 9.805], [1.666, 7.914, 9.609], [0.545, 3.571, 9.034], [0.402, 2.452, 12.407], [2.956, 2.343, 11.873], [9.34, 1.499, 10.642], [4.25, 1.338, 11.973], [4.433, 6.752, 5.447], [5.133, 9.379, 5.943], [9.167, 9.39, 10.8], [4.833, 5.462, 9.682], [10.02, 6.023, 10.743], [9.16, 0.31, 12.975], [8.955, 9.348, 7.083], [5.998, 8.256, 11.682], [5.259, 4.156, 5.503], [1.567, 7.59, 14.404], [8.656, 9.39, 12.359], [7.022, 6.442, 14.59], [4.923, 1.123, 10.529], [0.1, 4.611, 10.216], [8.358, 6.497, 8.337], [2.376, 9.58, 11.983], [5.23, 2.067, 13.041], [1.338, 0.275, 11.541], [4.256, 7.725, 7.884], [8.839, 6.579, 9.822], [0.56, 6.323, 14.06], [6.817, 6.023, 8.26], [8.47, 2.785, 13.067], [9.196, 8.193, 13.247], [6.76, 6.861, 11.329], [5.746, 0.003, 9.666], [9.848, 2.943, 8.059], [9.446, 10.3, 8.297], [4.874, 7.826, 12.75], [4.066, 5.213, 5.881], [1.497, 1.868, 11.325], [5.896, 3.523, 7.913], [5.955, 1.586, 5.987], [10.474, 4.151, 5.77], [6.244, 3.152, 6.367], [1.408, 8.662, 8.12], [2.59, 8.597, 5.879], [10.284, 9.016, 6.158], [8.441, 7.936, 7.657], [7.392, 5.392, 11.514], [1.856, 8.586, 13.123], [6.064, 0.06, 6.601], [7.864, 3.404, 6.18], [1.165, 8.214, 6.587], [2.559, 4.74, 5.433], [1.379, 4.453, 7.936], [7.297, 0.38, 9.746], [3.703, 10.4, 12.496], [1.242, 4.994, 6.384], [0.971, 6.608, 6.416], [2.472, 6.54, 9.382], [9.417, 1.733, 12.267], [8.872, 0.141, 9.794], [5.492, 9.02, 10.317], [7.148, 4.399, 10.227], [9.262, 3.897, 6.845], [3.867, 6.323, 8.674], [2.576, 8.866, 10.542], [5.434, 0.229, 8.101], [4.122, 8.143, 6.286], [0.535, 7.281, 10.655], [6.134, 4.733, 8.974], [9.126, 5.378, 7.487], [7.634, 10.082, 6.444], [3.843, 5.244, 7.48], [5.444, 3.654, 17.17], [5.57, 7.73, 22.75], [5.569, 10.453, 22.557], [0.007, 8.303, 17.395], [9.07, 7.729, 22.749], [7.322, 5.243, 24.512], [4.959, 6.86, 14.471], [7.161, 1.596, 20.916], [9.072, 10.452, 22.557], [0.319, 2.802, 24.562], [9.07, 3.95, 24.138], [9.708, 4.629, 17.64], [8.95, 2.489, 20.238], [3.819, 5.244, 24.512], [9.068, 2.478, 22.749], [5.4, 8.23, 20.48], [3.819, 8.052, 24.564], [7.319, 2.802, 24.567], [9.072, 9.337, 20.582], [9.197, 0.572, 19.709], [7.006, 9.388, 20.454], [9.071, 9.199, 24.14], [0.32, 8.051, 24.563], [0.321, 10.494, 24.514], [4.353, 4.775, 13.979], [1.114, 4.404, 20.783], [6.714, 4.586, 12.721], [0.455, 3.024, 16.961], [5.508, 8.2, 15.851], [9.06, 8.452, 18.785], [0.534, 9.325, 20.88], [0.319, 5.244, 24.512], [2.07, 3.949, 24.138], [9.003, 6.669, 14.454], [3.785, 6.878, 20.926], [10.422, 0.04, 17.279], [7.32, 10.492, 24.514], [2.396, 4.091, 19.491], [9.076, 4.543, 15.392], [9.072, 5.203, 22.554], [7.445, 3.948, 20.489], [2.071, 10.452, 22.557], [5.57, 5.204, 22.556], [5.57, 2.478, 22.751], [3.973, 1.811, 20.934], [5.57, 3.95, 24.139], [7.319, 6.614, 23.038], [3.68, 3.431, 16.689], [9.944, 4.303, 19.558], [0.774, 6.464, 20.85], [2.07, 2.478, 22.749], [7.022, 6.692, 20.818], [3.82, 2.802, 24.564], [3.82, 1.363, 23.04], [6.783, 7.044, 16.841], [7.32, 8.051, 24.566], [2.069, 5.203, 22.555], [2.07, 9.199, 24.139], [8.654, 2.514, 18.073], [3.751, 9.305, 20.05], [0.319, 6.614, 23.037], [5.571, 9.2, 24.14], [0.318, 1.363, 23.039], [2.07, 7.73, 22.747], [3.82, 10.493, 24.515], [1.619, 8.236, 18.57], [5.595, 2.087, 18.499], [2.045, 8.149, 20.545], [2.955, 6.867, 14.895], [7.319, 1.364, 23.04], [3.819, 6.614, 23.038], [5.598, 2.758, 20.439], [6.532, 3.196, 15.159], [2.219, 1.07, 19.269], [3.134, 6.101, 17.988], [9.005, 5.612, 12.028], [5.865, 7.615, 18.568], [1.877, 3.967, 14.671], [7.804, 5.487, 18.074], [5.416, 4.602, 19.131], [5.435, 5.584, 16.498], [9.857, 1.634, 17.031], [7.031, 9.32, 12.366], [0.319, 6.158, 17.311], [5.601, 3.665, 13.638], [0.347, 2.381, 20.958], [8.31, 3.088, 14.785], [6.967, 5.41, 19.67], [8.732, 7.574, 16.213], [0.914, 8.432, 15.592], [8.894, 1.634, 15.528], [6.974, 10.398, 18.052]]}, "structure_after_r2SCAN": {"cell_angstrom": [10.5, 10.5, 30.0], "elements": "O Si Si O O O Si O O O O Si O Si Si O Si Si O O O Si Si O O O O O O O O O Si O O O Si Si O O O Si O O O O Si O Si O Si O O O O Si O O Si Si O O Si Si O O Si O Si O O O Hf O O Hf O O Hf O O O Hf Hf Hf O O Hf O O Hf O O Hf O O O Hf O O O O O O Hf Hf O O O O O O O O O O O Hf Hf O O O O O O Hf Hf O O Hf O O Hf Hf Hf O O O O Hf O Hf Hf Hf O Ra Ra O O Ra O O O Ge O O Ge O Ge Ge O O O Ra", "tags": "11011110011110101111101110110111100101000000001100000110011111001001000012212211222112212211122211111112211121121222122111212212221122222111122111111111111111111111", "positions_angstrom": [[1.384, 2.416, 9.784], [1.69, 7.927, 9.608], [0.545, 3.571, 9.034], [0.465, 2.466, 12.383], [3.01, 2.391, 11.843], [9.395, 1.553, 10.598], [4.308, 1.393, 11.951], [4.433, 6.752, 5.447], [5.133, 9.379, 5.943], [9.174, 9.447, 10.752], [4.832, 5.461, 9.675], [10.055, 6.047, 10.74], [9.2, 0.367, 12.926], [8.955, 9.348, 7.083], [6.061, 8.28, 11.648], [5.259, 4.156, 5.503], [1.612, 7.636, 14.3], [8.703, 9.439, 12.323], [7.126, 6.574, 14.399], [4.96, 1.176, 10.496], [0.125, 4.628, 10.206], [8.358, 6.497, 8.337], [2.469, 9.61, 11.914], [5.287, 2.117, 13.01], [1.424, 0.3, 11.476], [4.256, 7.725, 7.884], [8.904, 6.608, 9.786], [0.641, 6.369, 13.905], [6.817, 6.023, 8.26], [8.51, 2.862, 12.969], [9.313, 8.234, 13.126], [6.815, 6.894, 11.248], [5.791, 0.054, 9.661], [9.848, 2.943, 8.059], [9.446, 10.3, 8.297], [4.895, 7.851, 12.652], [4.066, 5.213, 5.881], [1.56, 1.894, 11.306], [5.896, 3.523, 7.913], [5.955, 1.586, 5.987], [10.474, 4.151, 5.77], [6.244, 3.152, 6.367], [1.408, 8.662, 8.12], [2.59, 8.597, 5.879], [10.284, 9.016, 6.158], [8.441, 7.936, 7.657], [7.43, 5.423, 11.487], [1.947, 8.601, 13.013], [6.064, 0.06, 6.601], [7.864, 3.404, 6.18], [1.165, 8.214, 6.587], [2.559, 4.74, 5.433], [1.379, 4.453, 7.936], [7.326, 0.492, 9.703], [3.776, 10.443, 12.446], [1.242, 4.994, 6.384], [0.971, 6.608, 6.416], [2.468, 6.537, 9.364], [9.463, 1.789, 12.226], [8.891, 0.204, 9.776], [5.582, 9.066, 10.282], [7.181, 4.419, 10.194], [9.262, 3.897, 6.845], [3.867, 6.323, 8.674], [2.651, 8.891, 10.469], [5.434, 0.229, 8.101], [4.122, 8.143, 6.286], [0.575, 7.305, 10.659], [6.134, 4.733, 8.974], [9.126, 5.378, 7.487], [7.634, 10.082, 6.444], [3.843, 5.244, 7.48], [5.513, 3.814, 17.047], [5.644, 7.955, 22.567], [5.643, 10.678, 22.374], [0.06, 8.487, 17.259], [9.143, 7.954, 22.566], [7.395, 5.468, 24.328], [5.015, 6.93, 14.422], [7.248, 1.778, 20.746], [9.146, 10.678, 22.374], [0.393, 3.028, 24.378], [9.143, 4.175, 23.955], [9.767, 4.782, 17.511], [9.026, 2.66, 20.087], [3.892, 5.469, 24.328], [9.142, 2.704, 22.566], [5.453, 8.458, 20.334], [3.893, 8.277, 24.38], [7.393, 3.027, 24.384], [9.129, 9.537, 20.414], [9.297, 0.755, 19.513], [7.078, 9.579, 20.307], [9.145, 9.424, 23.957], [0.394, 8.276, 24.38], [0.394, 10.719, 24.331], [4.368, 4.868, 13.863], [1.2, 4.566, 20.634], [6.739, 4.609, 12.662], [0.502, 3.151, 16.82], [5.6, 8.35, 15.681], [9.114, 8.62, 18.634], [0.588, 9.479, 20.749], [0.392, 5.469, 24.328], [2.144, 4.174, 23.955], [9.096, 6.791, 14.432], [3.856, 7.086, 20.754], [10.483, 0.187, 17.076], [7.393, 10.717, 24.331], [2.45, 4.249, 19.329], [9.121, 4.658, 15.265], [9.145, 5.428, 22.371], [7.526, 4.129, 20.337], [2.144, 10.677, 22.374], [5.644, 5.429, 22.372], [5.644, 2.704, 22.568], [4.04, 2.019, 20.766], [5.644, 4.175, 23.955], [7.393, 6.84, 22.855], [3.774, 3.569, 16.518], [10.018, 4.481, 19.413], [0.864, 6.64, 20.658], [2.144, 2.703, 22.566], [7.091, 6.889, 20.646], [3.894, 3.028, 24.381], [3.893, 1.588, 22.856], [6.832, 7.233, 16.761], [7.394, 8.276, 24.382], [2.143, 5.428, 22.372], [2.144, 9.424, 23.956], [8.695, 2.692, 17.92], [3.81, 9.515, 19.905], [0.393, 6.839, 22.854], [5.644, 9.425, 23.957], [0.392, 1.588, 22.855], [2.143, 7.955, 22.564], [3.893, 10.718, 24.332], [1.687, 8.443, 18.379], [5.678, 2.254, 18.334], [2.107, 8.343, 20.361], [3.002, 6.985, 14.87], [7.393, 1.589, 22.857], [3.893, 6.84, 22.854], [5.67, 2.922, 20.26], [6.568, 3.316, 15.086], [2.279, 1.256, 19.084], [3.22, 6.288, 17.848], [9.033, 5.632, 11.989], [5.907, 7.812, 18.426], [1.906, 4.084, 14.595], [7.859, 5.635, 17.924], [5.476, 4.786, 18.991], [5.522, 5.764, 16.316], [9.895, 1.784, 16.91], [7.08, 9.345, 12.351], [0.337, 6.32, 17.128], [5.599, 3.738, 13.589], [0.423, 2.548, 20.792], [8.338, 3.208, 14.684], [7.027, 5.58, 19.533], [8.737, 7.784, 16.11], [0.842, 8.523, 15.38], [8.901, 1.743, 15.422], [7.084, 10.59, 17.841]]}, "run_times": ["melt and quench of 2 cells with the learned potential PET-MAD, 64 runs (164 atoms): 2,034 to 4,594 s each on 4 vCPUs (AMD EPYC, Intel Xeon).", "r²SCAN relaxation, 128 runs (164 atoms): 271 to 3,019 s each on 16 vCPUs (AMD EPYC, Intel Xeon).", "HSE06 single point, 4 runs (164 atoms): 438 to 837 s each on 16 vCPUs (AMD EPYC, Intel Xeon)."]}